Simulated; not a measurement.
{"property": "capture of carriers at a defect's level", "host": "monoclinic HfO₂", "formula": "HfO2", "space_group": "P2_1/c", "defect": "an interstitial H next to an interstitial N", "symbol": "H_i–N_i", "level": "(+1/0)", "method": "Every value is calculated by DFT, and not measured, in our plane-wave PAW DFT code. Each is under its method's name: the screened hybrid HSE06; DD-r²SCAN, which is r²SCAN with a share of 1/ε∞ = 0.22 of unscreened exact exchange; the middle-range hybrid HISS; or plain r²SCAN, whose gap is too narrow. The cell has 144 sites, on r²SCAN's lattice, with one mean-value k-point and smooth cutoffs centred on 510 eV (HSE06 and HISS) and 540 eV (DD-r²SCAN and r²SCAN). Each charge's start came from a search of many sites, shapes and spins in r²SCAN and HSE06, on an earlier build. HSE06 relaxed those starts. To find two states that a downhill path joins, one charge's structure is then given the other charge and relaxed. Each method relaxed both states at those spins, and followed each along the line through the minima, with closed shells kept unpolarised. Lower electronic states were searched for at both minima's structures, and not at the other points. The points take a looser SCF tolerance than the default, which moved a test's energy by under 0.2 meV. Where the carrier leaves its orbital on the defect, the difference of the two curves is extended as a straight line. Levels have Kumagai and Oba's correction (Phys. Rev. B 89, 195205), and count from that method's own band edges. The ions beyond the cell are added, as a second vibration that a point charge displaces, to the relaxation energies, Huang–Rhys factors, light, barriers and cross-sections. Cross-sections follow Alkauskas, Yan and Van de Walle (Phys. Rev. B 90, 075202), on each method's anharmonic curves. All take HSE06's electron–phonon coupling with the bands within 26 meV of the edge, uncorrected for the cell's charge, and a point charge's Sommerfeld factor at HSE06's harmonic mean mass. That analysis is by our own code. There is no spin–orbit coupling, dispersion term, vibrational entropy or narrowing of the gap by vibrations.", "lab_check": {"result": "This kind missed most of the marks that were set before it was compared with measurements. Only its levels passed. The figures are HSE06's, mostly for Si, Ge and GaN, and no gate oxide or silicon nitride was checked.", "levels": "Passed in HSE06 and DD-r²SCAN, and missed in the other two. 55 of 57 were found, and missed by 0.13 eV on average (10% of the gap), and by up to 0.67. DD-r²SCAN's missed by 0.13, HISS's by 0.18 and r²SCAN's by 0.28. Differences within a host missed by 0.14 eV, which is 90% of their mean size, though those over 0.2 eV had the right sign in 93% of pairs. The only three in oxides (Ga₂O₃ and ZnO) were all about 0.4 eV too shallow (34 to 71% of their depth). HSE06's gaps of GaN and AlN are 8% too narrow, and the other hybrids' 5 to 16% too wide. Oxides' gaps may be further off.", "relaxation_energies": "Missed. 20 were too large by 0.17 eV on average (53% of the measured mean), as an offset and not a factor, and the other hybrids' were larger still. In GaN about 0.07 eV of that comes from how the measured ones are defined. Changes within a host were good to 28%, and those over 0.1 eV had the right sign in 96% of pairs. Ten phonon energies were 37% too low, largely as they leave out the ions beyond the cell.", "light": "Missed. All 16 energies were too low, by 0.45 eV on average (17%; DD-r²SCAN's missed by 12% and HISS's by 11%) and by up to 1.3 in ZnO, though changes over 0.2 eV within a host all had the right sign. Ten widths in GaN were within 11% on average, but their order was unreliable.", "cross_sections": "Missed badly. 30 of 44 got a value. The 16 that release under three times their relaxation energy were off by a median factor of 10, and by up to 10⁵. The other 14 were off by a median factor of about 6,000, and by up to 10¹⁰ or more, nearly all too low, as were all 7 at attractive centres.", "barriers": "Missed. The cross-sections' own had a value for only 11, which missed by 0.02 eV on average, or as much as their size. Of the 16 classical barriers on the curves, 8 were under 0.1 eV, and the rest were 0.12 to 2.3 eV. So a high barrier or a small cross-section here doesn't show that the real capture is slow."}, "known_error": "A random sample, of 69 levels of 25 defects, was repeated in HSE06 in a cell about twice as large, at one k-point. In gaps over 2 eV the levels moved by 0.3% of the gap on average, the relaxation energies by 1.5% of their mean and the barriers by 5% of theirs. In narrower gaps those were 1.3%, 7% and 27%, the last mostly in a few cases. Cross-sections typically moved under twofold, but at worst by over 10⁵ (in Ge). By the later, fuller set of those repeats, about one in nine distances between the minima, and one in seven Huang–Rhys factors, moved by 10% or more. Searching 26 crossings in all coordinates changed their barriers by about 20% of their mean, and lowered 5 by over 0.1 eV. In a small cell, VASP's HSE06 repeated 172 sums of the two relaxation energies to 0.3% of their mean in the wider gaps, and to 0.5% in the narrower. In one more it ended in another electronic state, and was 55% higher. A barrier that rests on an extended curve is rough. Searching 61 defects again, with three times the random moves, found a lower state at 7 of their 183 stable charges (4%).", "definitions": "Q is the mass-weighted distance along the straight line from the higher charge's minimum (x = 0) to the lower's (x = 1). A charge's relaxation energy is its energy at the other's structure above its own minimum. Its phonon energy is from the cell's curvature along Q about that minimum, and its Huang–Rhys factor counts the phonons in its relaxation. A barrier on the curves is the least classical energy at which the two states meet, with the carrier at its band's edge. Tunnelling or a crossing off the line can make a real activation energy far lower, and a repulsive centre's field adds to it. Marcus's is (released − λ)²/4λ, for the mean relaxation energy λ, where the two are within twofold. A capture is inverted if it releases more than the final charge's relaxation energy. Light's energies are vertical ones, between the level and that band's edge. They're given where they lie in the gap and both charges keep the carrier on the defect, and don't show that it glows. A width is at half height, for a Gaussian. It takes one vibration along the line for all those in the cell, and so is narrower than they would give wherever soft and stiff ones both take part. A cross-section is for direct capture by many phonons alone, into one final structure, and is the coefficient over √(3kT/m), with the density-of-states mass. It leaves out capture through excited or hydrogen-like states, other vibrations, Auger capture and light, so a real one can be far larger. The carrier is taken to be in its band, though many oxides trap holes by themselves. A host's atom between the sites, with an empty site beside it, has sometimes just swung aside by about 1 Å, with its bonds whole. A small v is a vacancy.", "notes_with_values_in_HSE06_unless_they_name_another_method": ["In this host HSE06 traps a hole with no defect, about 0.11 eV from its band's edge. So a defect binds one only by as much as its level is deeper than that.", "Some of these results are doubtful; see the notes after them."], "band_gap_eV": {"HSE06": 5.72, "DD-r²SCAN": 6.58, "HISS": 6.58, "r²SCAN": 4.59}, "level_above_valence_band_eV": {"HSE06": 2.12, "DD-r²SCAN": 2.62, "HISS": 2.7, "r²SCAN": 1.42}, "distance_between_the_minima_u½Å": {"HSE06": 2.96, "DD-r²SCAN": 2.94, "HISS": 2.97, "r²SCAN": 2.88}, "longest_move_of_an_atom_Å": {"HSE06": 0.26, "DD-r²SCAN": 0.26, "HISS": 0.26, "r²SCAN": 0.26}, "part_of_each_relaxation_energy_from_ions_beyond_the_cell_eV": 0.28, "states": [{"charge": 1, "net_spin_μB": 1, "structure_in_HSE06": "One N lies between the sites, with 1 H at 1.04 Å, 1 O at 1.34 Å and 4 Hf at 2.19 to 2.83 Å. One H lies between the sites, with 1 N at 1.04 Å and 1 O at 1.57 Å. Those two atoms are 1.04 Å apart.", "relaxation_energy_eV": {"HSE06": 1.4, "DD-r²SCAN": 1.47, "HISS": 1.54, "r²SCAN": 1.23}, "phonon_energy_meV": {"HSE06": 34, "DD-r²SCAN": 35, "HISS": 35, "r²SCAN": 33}, "Huang_Rhys_factor": {"HSE06": 37.0, "DD-r²SCAN": 38.0, "HISS": 39.0, "r²SCAN": 32.0}}, {"charge": 0, "net_spin_μB": 0, "structure_in_HSE06": "One N lies between the sites, with 1 H at 1.01 Å, 1 O at 1.45 Å and 4 Hf at 2.13 to 2.79 Å. One H lies between the sites, with 1 N at 1.01 Å and 2 O at 1.71 to 1.96 Å. Those two atoms are 1.01 Å apart.", "relaxation_energy_eV": {"HSE06": 1.51, "DD-r²SCAN": 1.57, "HISS": 1.62, "r²SCAN": 1.41}, "phonon_energy_meV": {"HSE06": 36, "DD-r²SCAN": 37, "HISS": 37, "r²SCAN": 35}, "Huang_Rhys_factor": {"HSE06": 38.0, "DD-r²SCAN": 39.0, "HISS": 40.0, "r²SCAN": 36.0}}], "electron_capture": {"reaction": "H_i–N_i(+1) + e⁻ → H_i–N_i(0)", "centre": "attractive", "energy_released_eV": {"HSE06": 3.6, "DD-r²SCAN": 3.96, "HISS": 3.88, "r²SCAN": 3.17}, "Marcus's_barrier_eV": {"HSE06": 0.79, "DD-r²SCAN": 0.98, "HISS": 0.84, "r²SCAN": 0.64}, "emitted_light_eV": {"HSE06": 2.08, "DD-r²SCAN": 2.39, "HISS": 2.26, "r²SCAN": 1.76}, "its_width_at_0_K_eV": {"HSE06": 0.59, "DD-r²SCAN": 0.61, "HISS": 0.62, "r²SCAN": 0.58}, "absorbed_light_that_frees_the_carrier_eV": {"HSE06": 4.99, "DD-r²SCAN": 5.43, "HISS": 5.42, "r²SCAN": 4.4}, "doubts_on_the_cross_section": "An attractive centre often captures much faster through its hydrogen-like states.", "direct_multiphonon_cross_section_at_300_K_cm²": {"HSE06": 1e-21, "DD-r²SCAN": 7.4e-24, "HISS": 1.4e-22, "r²SCAN": 7e-20}, "its_range_among_the_hybrids_in_decades": 2.1, "in_HSE06": {"coupling_eV_per_u½Å": 0.022, "coupling_taken_at": "H_i–N_i(0)", "Sommerfeld_factor_at_300_K": 10.0, "coefficient_at_300_K_cm³_per_s": 9.8e-15, "cross_section_cm²": {"150 K": 6.4e-23, "450 K": 1.8e-20}, "its_activation_energy_near_300_K_eV": 0.16}}, "hole_capture": {"reaction": "H_i–N_i(0) + h⁺ → H_i–N_i(+1)", "centre": "neutral", "energy_released_eV": {"HSE06": 2.12, "DD-r²SCAN": 2.62, "HISS": 2.7, "r²SCAN": 1.42}, "barrier_rests_on_an_extended_curve_in": "DD-r²SCAN and r²SCAN", "barrier_on_the_curves_eV": {"r²SCAN": 0.01}, "Marcus's_barrier_eV": {"HSE06": 0.08, "DD-r²SCAN": 0.2, "HISS": 0.2, "r²SCAN": 0.0}, "emitted_light_eV": {"HSE06": 0.73, "DD-r²SCAN": 1.15, "HISS": 1.15, "r²SCAN": 0.19}, "its_width_at_0_K_eV": {"HSE06": 0.55, "DD-r²SCAN": 0.57, "HISS": 0.59}, "absorbed_light_that_frees_the_carrier_eV": {"HSE06": 3.64, "DD-r²SCAN": 4.19, "HISS": 4.31, "r²SCAN": 2.83}, "doubts_on_the_cross_section": "With the coupling at H_i–N_i(0) instead, HSE06 gives 4.5e-17 cm². A value over 1.4e-14 cm² passes what s-wave scattering allows at 300 K, so it only shows that the capture is very fast.", "direct_multiphonon_cross_section_at_300_K_cm²": {"HSE06": 1.4e-15, "DD-r²SCAN": 2.5e-17, "HISS": 4e-17, "r²SCAN": 2.4e-14}, "its_range_among_the_hybrids_in_decades": 1.7, "in_HSE06": {"coupling_eV_per_u½Å": 0.03, "coupling_taken_at": "H_i–N_i(+1)", "Sommerfeld_factor_at_300_K": 1.0, "coefficient_at_300_K_cm³_per_s": 9.1e-09, "cross_section_cm²": {"150 K": 1e-15, "450 K": 2e-15}, "its_activation_energy_near_300_K_eV": 0.02}}, "agreement_between_methods": {"the_level_lies": {"in the gap's lower half": "HSE06, DD-r²SCAN, HISS and r²SCAN"}, "the_lower_barrier_on_the_curves_is": {"the hole's": "HSE06, DD-r²SCAN, HISS and r²SCAN"}, "the_electron's_capture_is": {"inverted": "HSE06, DD-r²SCAN, HISS and r²SCAN"}, "the_hole's_capture_is": {"inverted": "HSE06, DD-r²SCAN, HISS and r²SCAN"}, "range_of_λ_among_the_hybrids_as_percent_of_its_mean": 8}, "atoms_in_HSE06": {"orbital_that_takes_the_carrier": "By Löwdin's projections at x = 0.5 and one k-point, which can make like atoms differ, it has 56% on N1 (mostly p), 14% on O1 (mostly p) and 8% on O5 (mostly p), and 1% on the half of the atoms that is furthest from the defect.", "bonds_and_near_distances_that_change_most_Å_from_+1_to_0": ["Hf5–N1 2.774 → 2.423", "Hf4–H1 2.623 → 2.474", "O2–H1 1.574 → 1.714", "Hf1–O1 2.324 → 2.207", "N1–O1 1.337 → 1.453", "Hf6–O8 2.267 → 2.156"], "columns": "atom | place at x = 0, in Å from the defect's middle | move to x = 1, in Å | moments at x = 0 and 1, in μB | Bader charges likewise", "nearest_atoms": ["H1 | -0.21 0.43 -0.20 | 0.17 -0.03 -0.01 | 0.02 0.00 | 0.49 0.43", "N1 | 0.21 -0.43 0.20 | 0.24 0.07 0.04 | 0.57 0.00 | -0.47 -0.85", "O1 | -0.66 -0.95 1.07 | 0.10 0.00 0.03 | 0.19 0.00 | -0.84 -0.96", "O2 | -1.10 1.70 0.09 | 0.01 0.02 0.01 | 0.00 0.00 | -1.37 -1.37", "Hf1 | 0.81 -2.54 0.23 | -0.05 0.06 -0.03 | 0.01 0.00 | 2.75 2.74", "O3 | 1.77 1.21 -0.88 | 0.01 0.03 -0.02 | 0.00 0.00 | -1.40 -1.39", "O4 | -0.60 0.78 -2.50 | -0.01 -0.01 0.00 | 0.00 0.00 | -1.37 -1.37", "O5 | 0.04 -1.92 -1.69 | 0.01 -0.07 -0.06 | 0.09 0.00 | -1.32 -1.35", "Hf2 | -2.46 0.25 0.81 | 0.10 -0.03 -0.01 | 0.01 0.00 | 2.74 2.75", "O6 | 1.73 -1.39 1.97 | 0.06 0.00 0.05 | 0.01 0.00 | -1.40 -1.40", "O7 | 2.40 -1.36 -0.72 | 0.04 -0.01 -0.02 | 0.00 0.00 | -1.40 -1.39", "O8 | 1.29 1.30 1.76 | 0.04 0.10 0.08 | 0.04 0.00 | -1.40 -1.40", "Hf3 | 0.69 2.81 0.35 | 0.01 0.01 0.01 | 0.00 0.00 | 2.77 2.76", "Hf4 | 1.16 -0.29 -2.31 | -0.03 -0.02 0.04 | 0.01 0.00 | 2.77 2.76", "Hf5 | 2.86 0.14 0.76 | -0.10 -0.01 0.02 | 0.01 0.00 | 2.78 2.76", "Hf6 | 2.48 2.34 3.39 | 0.00 0.01 0.01 | 0.00 0.00 | 2.77 2.77"]}, "curves_in_HSE06": {"columns": "x | Q in u½Å | the cell's energy in eV above its own minimum, of H_i–N_i(+1) | of H_i–N_i(0). Brackets mark a point that the curve leaves out, as one charge's electrons are changing their state there or before it, and a dash one that wasn't obtained.", "points": ["-1.46 | -4.31 | 2.596 | (6.433)", "-1.07 | -3.17 | 1.400 | 4.823", "-0.71 | -2.09 | 0.604 | 3.399", "-0.35 | -1.03 | 0.145 | 2.181", "0.00 | 0.00 | 0.000 | 1.229", "0.25 | 0.74 | 0.073 | 0.703", "0.50 | 1.48 | 0.288 | 0.318", "0.75 | 2.22 | 0.637 | 0.081", "1.00 | 2.96 | 1.112 | 0.000", "1.33 | 3.93 | 1.910 | 0.150", "1.66 | 4.90 | (2.731) | 0.617", "1.97 | 5.84 | – | 1.424", "2.29 | 6.76 | – | 2.634"]}, "host_crystal": {"primitive_cell_Å": ["5.1136 0.0000 -0.0068", "0.0000 5.1816 0.0000", "-0.8647 0.0000 5.2237"], "supercell_matrix": [[-1, 2, -1], [1, 2, 1], [2, -1, -1]], "nearest_image_Å": 12.4, "means_over_directions_in_r²SCAN": {"optical_permittivity": 4.55, "static_permittivity": 17.6, "mean_longitudinal_optical_phonon_meV": 83}, "masses_of_one_band_and_valley_in_HSE06": {"electron": {"density_of_states": 1.6, "harmonic_mean": 1.3}, "hole": {"density_of_states": 3.1, "harmonic_mean": 2.7}}}, "notes_on_the_results": {"notes_with_values_in_HSE06_unless_they_name_another_method": ["H_i–N_i(+1) is never the lowest charge (a negative U), by at least 0.30 eV: +2 and 0 are equal at 2.09 eV from the valence band's edge.", "This H_i–N_i(0) lies 0.33 eV above the lowest that was found at that charge, and so is metastable. The level between the two charges' lowest states is at 1.79 eV from the valence band's edge."]}, "run_times": ["HSE06 relaxation and search for lower electronic states in our DFT code, 4 runs (146 atoms): 28 to 42 s each on one H200.", "HSE06 in our DFT code: both charges' relaxations, the points of both curves, and the searches for lower electronic states (146 atoms): 205 s on one H200.", "HSE06 relaxation of the perfect supercell, and band edges in the primitive cell, in our DFT code (144 atoms): 19 s on one H200.", "HSE06 electron–phonon couplings with the band edges in our DFT code (146 atoms): 156 s on one H200.", "DD-r²SCAN in our DFT code: both charges' relaxations, the points of both curves, and the searches for lower electronic states (146 atoms): 280 s on one H200.", "DD-r²SCAN relaxation of the perfect supercell, and band edges in the primitive cell, in our DFT code (144 atoms): 17 s on one H200.", "HISS in our DFT code: both charges' relaxations, the points of both curves, and the searches for lower electronic states (146 atoms): 273 s on one H200.", "HISS relaxation of the perfect supercell, and band edges in the primitive cell, in our DFT code (144 atoms): 49 s on one H200.", "r²SCAN in our DFT code: both charges' relaxations, the points of both curves, and the searches for lower electronic states (146 atoms): 947 s on 32 vCPUs (Intel Xeon).", "r²SCAN relaxation of the perfect supercell, and band edges in the primitive cell, in our DFT code (144 atoms): 20 s on 32 vCPUs (AMD EPYC)."]}